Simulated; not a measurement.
{"formula": "Sc3SnC", "space_group": "Pm-3m", "property": "phonon spectrum", "method": {"name": "harmonic phonons by finite displacements in r²SCAN", "program": "The DFT code for the forces and phonopy 4.13 for the interpolation, with our own scripts for the force constants and sums", "known_error": "In our tests on crystals that r²SCAN makes metals without moments, the entropy at 298 K was typically 2% from the measured one and at worst 13% too low (13 crystals), the highest optical frequency at Γ, without any longitudinal shift, typically 4% and at worst 14% (14), and the zone's boundary wasn't tested."}, "notes": ["The force constants are from frozen waves at 6 distinct wavevectors, on a superlattice that is at least 15 Å across.", "The electrons are smeared by 0.15 eV, which weakens any anomaly that comes from the Fermi surface.", "The sums over the modes are given whether or not the crystal survives to each temperature, and leave out anharmonicity, thermal expansion and the electrons' part.", "The k-points can move a metal's low modes far: in our tests a denser mesh raised one by half in one metal, and made a large imaginary one real in another.", "An instability that the Fermi surface causes between the calculated wavevectors could be missed, as could a weak one to a uniform strain.", "The Debye temperature is that of a Debye spectrum with the same mean frequency, and can lie far from the usual one, which rests on the sound waves.", "The dispersion's lines are in the reciprocal axes of the conventional cell, and run from Γ up to the wave that doubles the primitive cell. A point with * is interpolated, which is least sure for the lowest branches, and can make a real mode imaginary.", "The values leave out spin–orbit coupling."], "values": {"has_imaginary_modes": false, "highest_frequency_cm-1": 564, "optical_frequencies_at_gamma_cm-1": [144, 144, 144, 219, 219, 219, 278, 278, 278, 502, 502, 502], "frequencies_at_zone_boundary_cm-1": {"M": [103, 113, 113, 116, 188, 188, 201, 201, 208, 222, 271, 346, 499, 541, 541], "X": [106, 106, 125, 150, 150, 171, 197, 204, 204, 264, 264, 307, 496, 496, 564], "R": [115, 115, 115, 131, 131, 131, 243, 243, 243, 279, 279, 377, 532, 532, 532]}, "dispersion_cm-1": {"(ζ, 0, 0)": {"ζ = 0": [0, 0, 0, 144, 144, 144, 219, 219, 219, 278, 278, 278, 502, 502, 502], "ζ = 1/8*": [37, 37, 61, 145, 145, 152, 213, 217, 217, 276, 276, 281, 501, 501, 508], "ζ = 1/4*": [71, 71, 101, 148, 148, 173, 197, 212, 212, 271, 271, 291, 499, 499, 527], "ζ = 3/8*": [96, 96, 119, 150, 150, 179, 191, 206, 206, 266, 266, 302, 497, 497, 552], "ζ = 1/2": [106, 106, 125, 150, 150, 171, 197, 204, 204, 264, 264, 307, 496, 496, 564]}, "(ζ, ζ, 0)": {"ζ = 0": [0, 0, 0, 144, 144, 144, 219, 219, 219, 278, 278, 278, 502, 502, 502], "ζ = 1/8*": [52, 54, 81, 147, 151, 156, 209, 214, 215, 274, 275, 285, 501, 504, 509], "ζ = 1/4": [89, 92, 116, 156, 156, 176, 191, 204, 214, 261, 272, 305, 501, 515, 525], "ζ = 3/8*": [104, 112, 116, 127, 173, 191, 193, 197, 216, 240, 271, 333, 500, 532, 537], "ζ = 1/2": [103, 113, 113, 116, 188, 188, 201, 201, 208, 222, 271, 346, 499, 541, 541]}, "(ζ, ζ, ζ)": {"ζ = 0": [0, 0, 0, 144, 144, 144, 219, 219, 219, 278, 278, 278, 502, 502, 502], "ζ = 1/8*": [64, 64, 94, 151, 151, 162, 206, 212, 212, 273, 273, 288, 504, 504, 510], "ζ = 1/4*": [101, 101, 121, 148, 148, 175, 210, 216, 216, 268, 268, 317, 515, 515, 523], "ζ = 3/8*": [114, 114, 119, 134, 134, 144, 234, 234, 237, 274, 274, 358, 528, 528, 529], "ζ = 1/2": [115, 115, 115, 131, 131, 131, 243, 243, 243, 279, 279, 377, 532, 532, 532]}}, "density_of_states": {"bin_width_cm-1": 40, "percent_of_modes": [0, 1, 18, 13, 12, 16, 13, 3, 3, 0, 0, 0, 11, 9, 0]}, "mean_frequency_cm-1": 255, "mean_frequency_by_element_cm-1": {"Sc": 220, "Sn": 116, "C": 501}, "debye_temperature_of_the_mean_frequency_K": 490, "widest_gap_cm-1": 119, "branch_groups": [{"branches": 12, "range_cm-1": [0, 377], "kinetic_energy_percent": {"Sc": 73, "Sn": 25}}, {"branches": 3, "range_cm-1": [496, 564], "kinetic_energy_percent": {"C": 93}}], "zero_point_energy_meV_per_atom": 47.5, "vibrational_free_energy_meV_per_atom": {"50 K": 47, "100 K": 45, "200 K": 32, "298 K": 10, "600 K": -97, "1000 K": -297}, "vibrational_entropy_J_per_K_mol_atoms": {"50 K": 1.5, "100 K": 6.9, "200 K": 17.5, "298 K": 25.5, "600 K": 41.6, "1000 K": 54.0}, "isochoric_heat_capacity_J_per_K_mol_atoms": {"50 K": 4.2, "100 K": 11.5, "200 K": 18.7, "298 K": 21.5, "600 K": 24.0, "1000 K": 24.6}, "isochoric_specific_heat_at_298_K_J_per_g_K": 0.405, "mean_on_site_force_constant_N_per_m": {"Sc": 143, "Sn": 99, "C": 182}, "rms_displacement_along_one_axis_at_298_K_Å": {"Sc": 0.072, "Sn": 0.073, "C": 0.067}, "rms_displacement_along_one_axis_at_0_K_Å": {"Sc": 0.044, "Sn": 0.036, "C": 0.055}}, "structure": {"cell": {"a": 4.523}, "sites": [["Sc", "3c", 0, 0.5, 0.5], ["Sn", "1a", 0, 0, 0], ["C", "1b", 0.5, 0.5, 0.5]], "relaxed_in": "r²SCAN", "starting_structure": "a calculated one from the Materials Project"}, "ground_state": {"method": "r²SCAN", "program": "dft", "energy_above_hull_meV_per_atom": 0, "magnetic_order": "none"}, "notes_on_the_results": {"notes": ["The zone's boundary is listed only where a wave doubles the cell. The softest mode there has 100% of its kinetic energy on Sc. Sc moves furthest."]}, "run_times": {"this_property": ["r²SCAN single point (5 atoms, 1,024 k-points): 9 s on 4 vCPUs (AMD EPYC).", "r²SCAN single point, 15 runs: from 14 s (5 atoms, 1,024 k-points) to 68 s (20 atoms, 256 k-points) on 16 vCPUs (AMD EPYC), summing to 9.2 min.", "phonopy, phonon spectrum and thermal properties from given force constants (5 atoms): 1 s on 4 vCPUs (AMD EPYC).", "phonopy, phonon density of states from given force constants (5 atoms): 2 s on 4 vCPUs (AMD EPYC).", "phonopy, phonon dispersion from given force constants (5 atoms): 2 s on 4 vCPUs (AMD EPYC).", "Together these used 2.5 vCPU-hours."]}}